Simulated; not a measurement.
{"formula": "RbLuNiO3", "space_group": "Cmcm", "property": "orbital make-up of the electronic states", "method": {"name": "r²SCAN+U (U = 2.4 eV on Ni), with Löwdin's projections of the states", "program": "our DFT code", "known_error": "In our tests on eleven compounds of Cr to Ni, VASP's U, which acts on other orbitals than our DFT code's, gave the d states 1 to 9 points more of the valence edge, in one made the lowest empty state another band's, and moved the d states' centre up by up to 0.4 eV and the anion's p down by up to 0.6 in the five where those were compared, while another choice of orbitals often changes a share by 10 to 60% of itself."}, "notes": ["Our DFT code projects the states on free atoms' orbitals, made orthogonal by Löwdin's method, and our own script averages over energy, so counts and shares are approximate.", "A shell's centre is the mean energy of the middle 80% of its filled states, over all its element's atoms, and its marks are the means around their 10% and 90% points. Its count includes its share of the bonds, so a formally empty shell has one too.", "What a shell has below the lowest energy that is counted, as in the 2s bands of N, O and F, is left out, so its count can be short.", "Energies are from the valence-band top, and states are counted down to −12 eV, or −17 for Rb 4p. A shell may have gaps between its marks, so its centre is a mean and needn't be a level. Weight in a distant band can pull a mark far out, and the centre too.", "The U lowers the filled states of the shell that it acts on and raises the empty ones, so these figures depend on its size.", "The shares of the highest filled and the lowest empty state are means over any states that are degenerate with them. Those within 0.3 eV can differ, since a flatter band nearby can outweigh that state.", "The rest of the states lies in shells that aren't named, such as most elements' outer s, or in no orbital, as between the atoms. Most metals' empty p shells aren't projected on, so their neighbours' counts and shares take in part of that weight.", "The d shell of Lu is wide enough to take in part of the neighbours' states, so its weight in the filled states can be too high.", "r²SCAN puts Lu's filled 4f levels too high, so their centre is too shallow, and their share of the highest filled states can be too high.", "These states are calculated without spin–orbit coupling, which would split Lu 4f and Rb 4p.", "The remaining notes are on the crystal's structure and ground state.", "In our tests on oxides of divalent Mn or Ni, the gap in r²SCAN with a U was mostly too narrow, by up to 1.8 eV.", "r²SCAN+U can choose the wrong magnetic order, or give one to a crystal that really has none."], "caution": "The crystal's structure or ground state is in some doubt; see the notes after the results.", "values": {"filled_shells": {"Rb 4p": {"electrons_per_atom": 6.0, "centre_eV": -10.58, "lower_mark_eV": -11.2, "upper_mark_eV": -10.3}, "Lu 5d": {"electrons_per_atom": 1.3, "centre_eV": -3.13, "lower_mark_eV": -5.0, "upper_mark_eV": -1.3}, "Lu 4f": {"electrons_per_atom": 14.0, "centre_eV": -2.15, "lower_mark_eV": -2.6, "upper_mark_eV": -1.6}, "Ni 3d": {"electrons_per_atom": 8.2, "centre_eV": -3.62, "lower_mark_eV": -5.5, "upper_mark_eV": -1.0}, "O 2p": {"electrons_per_atom": 5.1, "centre_eV": -2.44, "lower_mark_eV": -4.6, "upper_mark_eV": -0.5}}, "shares_within_0.3_eV_of_the_valence_band_top_percent": {"O 2p": 70, "Ni 3d": 19, "Lu 4f": 8, "Lu 5d": 1, "the rest": 3}, "shares_within_0.3_eV_of_the_conduction_band_bottom_percent": {"Ni 3d": 82, "O 2p": 9, "Lu 5d": 2, "the rest": 6}, "shares_of_the_highest_filled_state_percent": {"O 2p": 68, "Ni 3d": 21, "Lu 4f": 9, "the rest": 2}, "shares_of_the_lowest_empty_state_percent": {"Ni 3d": 83, "O 2p": 7, "Lu 5d": 3, "the rest": 8}}, "structure": {"cell": {"a": 3.415, "b": 12.912, "c": 8.944}, "sites": [["Rb", "4c", 0, 0.2883, 0.25], ["Lu", "4a", 0, 0, 0], ["Ni", "4c", 0, 0.564, 0.25], ["O", "4c", 0, 0.9771, 0.25], ["O", "8f", 0, 0.393, 0.5453]], "relaxed_in": "r²SCAN+U (U = 2.4 eV on Ni)", "starting_structure": "a calculated one from the Open Quantum Materials Database"}, "ground_state": {"method": "r²SCAN+U", "program": "our DFT code", "energy_above_hull_meV_per_atom": 134, "magnetic_order": "antiferromagnetic"}, "notes_on_the_results": {"notes": ["The highest energy at which Rb 4p holds most of the states is −10.08 eV, and the next band begins 4.30 eV above that.", "The remaining notes are on the crystal's structure and ground state.", "The electrons with a U may settle in several states, and this is the lowest that a search found in this cell."]}, "run_times": {"this_property": ["Our DFT code, r²SCAN+U single point with density of states (24 atoms, 48 k-points, 567-point k-mesh for the density of states, spin-polarised): 3.0 min on 16 vCPUs (Intel Xeon)."]}}